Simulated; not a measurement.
{"step": "NbBr5* + Si* → NbBr4* + SiBr*", "covered_by": "Si*, 21 in the cell, or 13.7 a nm²", "face": "NbSi₂(10-12)", "about": "Part of a network of reactions for the thermal atomic layer deposition of NbSi2 on itself. The slab was cut from the crystal at rev-vdW-DF2's lattice (a = 4.810, c = 6.607 Å), and is 7.6 Å thick, with its lowest 52% of atoms held and Si outermost. In rev-vdW-DF2 it had the lowest surface energy, by only 1 to 3%, of 24 endings of 6 low-index faces that aren't polar, each in its smallest cell, at chemical potentials midway between those of the film's equilibria with its two neighbouring solids. In rev-vdW-DF2's tests of this slab with Cl, CO and an adatom, a finer k-mesh than the energies' moved an energy of adsorption by up to 0.006 eV (0.5%), a wider cell (where the site was the same) by 0.01 eV (1.0%), and more held layers by 0.03 eV (2.5%), where the percentages are of those energies' mean size.", "method": "Plane-wave PAW DFT in our DFT code. rev-vdW-DF2 made the structures and vibrations, from starts that learned potentials proposed, and r²SCAN+rVV10, optB88-vdW and RPBE are single points on those structures. optB88-vdW is close kin to rev-vdW-DF2, so their agreement shows little. RPBE has no dispersion, so it binds large fragments too weakly, to the slab and to each other. A star marks what is adsorbed. Energies are electronic, with no zero-point energy unless they say so. PET-MAD ran with D3 dispersion. The slab is Nb27Si60, with its lowest 45 atoms held, in a cell of 1.53 nm² by 27.5 Å, with a dipole correction. Its k-mesh is 2×2 shifted for structures and 3×3 shifted for energies, which are extrapolated from a Gaussian smearing of 0.2 eV. Each energy had a search for lower electronic states. rev-vdW-DF2's also tested for a magnet, and the other methods have spin only where it found one. In a bond or a structure the slab's atoms are marked (s) and the layer's (l), and z is from the slab's highest atom under the layer alone. Atoms count as bonded within 1.22 times the sum of their covalent radii plus 0.1 Å, and hollows of different stacking aren't told apart. Wavenumbers are with the slab held still, so by the reduced mass the stretch of a bond to one of its atoms is too low, by up to about half where that atom is much the lighter. The layer is held still too, so the stretch of a heavy atom's bond to one of its light atoms can be several times too low. The layer serves as the surface. Its atoms stay near their places in the lowest arrangement found in which all touch the slab, and none of the slab's moves by over about 1.8 Å. Each energy is taken against that layer alone. Whatever the equation names is added to the whole layer. Whether such a layer would form, or last at a process's temperature, isn't tested here. Each reactant and product is at its lowest found, in a cell of its own with the whole layer.", "the_layer_alone_in_rev-vdW-DF2": {"copies_by_their_bonds": {"Si to 1 Nb and 1 Si": 9, "Si to 1 Si": 4, "Si to 2 Nb and 2 Si": 2, "Si to 1 Nb and 3 Si": 2, "Si to 1 Nb and 2 Si": 2, "Si to 2 Nb and 1 Si": 1, "Si to 2 Si": 1}, "contacts_of_bonding_length_between_copies": {"Si–Si": 29}}, "search": "The learned potential PET-MAD began 18 scans and 40 guesses with the bonds half made, and refined the lowest. DFT tried 3 of its lowest paths, and a lower one may exist. Moves between sites are taken to be faster than the step.", "known_errors": ["Against 15 barriers of small molecules on Ru, Rh, Ir and NiAl, derived from measurements (three are those of functionals that match molecular beams, one of them RPBE), the mean absolute error was 0.41 eV (46% of the mean size) in rev-vdW-DF2, 0.50 (55%) in r²SCAN+rVV10, 0.35 (39%) in optB88-vdW and 0.16 (18%) in RPBE. On average rev-vdW-DF2 put the 7 from the gas 0.56 eV (77%) too low, the 5 splittings on the surface 0.29 eV (31%) too low and the 3 recombinations 0.28 eV (22%) too high. In rev-vdW-DF2, 29 differences between them of over 0.2 eV (0.87 on average) were 58% off, and 86% had the right sign. So rev-vdW-DF2 missed our pass mark (0.2 eV and 25%, with differences under 50% off and 85% right in sign). RPBE met it. Trends between faces are barely tested. No measured case had a halogen, a precursor or a large ligand, or was on Mo or a silicide.", "In all 26 whole reactions that were checked against tabulated enthalpies (of metal halides, carbonyls and RuO₄), all four methods put the way from the gaseous precursor to the film too far uphill, by a mean 1.6 to 1.9 eV a molecule (47% to 57% of the mean size). Their spread doesn't show this error, and how it's shared among the steps is unknown.", "That check is of clean faces. Among spectators only two values were checked, water's binding among O on Ru and CO's barrier to burning among O on Rh (with 0.44 of a layer, against the measured 0.5), and the mean absolute error was 0.18 eV (20% of the mean size) in rev-vdW-DF2, 0.33 (37%) in r²SCAN+rVV10, 0.18 (21%) in optB88-vdW and 0.27 (30%) in RPBE. These are too few for a pass.", "A lower arrangement may exist. A fragment that is no step's reactant has seldom had such a start.", "Of 161 random states and tops on covered faces, a search twice as long from another seed found one lower by over 0.1 eV for 29 (18%), by 1.12 eV at most, and only a higher one for 25. It found one for 1 of the 2 that had none.", "In 14 random cases with no spin in the narrower cells, VASP's r²SCAN+rVV10 gave the saddles' heights over their two ends within 0.008 eV of this program's on average (1.0% of their mean size), and 0.04 eV at worst."], "outcome": "The top is a saddle that was converged on DFT's forces, with a negative curvature along its mode. DFT relaxations from its two sides gave the structures before and after it. Those could stop at 0.05 eV/Å, so either may be a shelf and no true minimum.", "top_above_the_reactants_eV": {"covered": {"rev-vdW-DF2": 0.8, "r²SCAN+rVV10": 1.05, "optB88-vdW": 0.64, "RPBE": 0.51, "range": "0.54 eV, 72% of their mean size (0.41 eV without RPBE)"}, "clean": {"rev-vdW-DF2": 0.44, "r²SCAN+rVV10": 0.48, "optB88-vdW": 0.51, "RPBE": 0.52}}, "rise_of_the_top_from_the_clean_face_eV": {"rev-vdW-DF2": 1.48, "r²SCAN+rVV10": 1.39, "optB88-vdW": 1.03, "RPBE": 1.04, "range": "0.45 eV, 36% of their mean size (0.45 eV without RPBE)", "signs": "agree"}, "rates": {"about": "By transition-state theory, at kT/h over the highest in free energy of the top and the two sides, with no tunnelling, diffusion or count of equivalent paths. Where two fragments meet, a constant is per site, and is to be multiplied by both coverages. The adsorbate's atoms vibrate harmonically on a rigid slab, with imaginary modes and those under 50 cm⁻¹ raised to that, which understates the entropy of what is loosely bound. They leave out the layer's own vibrations and the entropy of its arrangements. The products apart have no energy here, so no rise to them is counted.", "°C": [200, 300, 400], "forward": {"rev-vdW-DF2_zero_point_change_to_the_top_eV": -0.01, "rev-vdW-DF2_prefactor_over_the_top_at_300_°C_per_s": "1.6e+13", "log10_rate_constant_per_s": {"rev-vdW-DF2": [4.8, 6.3, 7.3], "r²SCAN+rVV10": [2.2, 4.1, 5.5], "optB88-vdW": [6.5, 7.7, 8.5], "RPBE": [7.9, 8.8, 9.5], "range": [5.7, 4.7, 4.0], "range_without_RPBE": [4.3, 3.6, 3.0]}}}, "in_rev-vdW-DF2": {"apart": {"NbBr5*": "Nb to 3 Si; Br to 1 Si (×4)", "Si*": "Si to 3 Si"}, "along_the_path": {"before": {"eV_against_the_top_on_the_structures_mesh": -0.22, "parting_Nb1–Br6_Å": 2.48, "forming_Br6–Si7_Å": 3.17, "bonded": "Nb to 1 Si; Br to 1 Si; Si to 3 Si"}, "top": {"eV_against_the_top_on_the_structures_mesh": 0.0, "parting_Nb1–Br6_Å": 2.62, "forming_Br6–Si7_Å": 2.84, "bonded": "Nb to 1 Si; Si to 3 Si"}, "after": {"eV_against_the_top_on_the_structures_mesh": -0.34, "parting_Nb1–Br6_Å": 4.17, "forming_Br6–Si7_Å": 2.26, "bonded": "Nb to 1 Si; Si to 3 Si"}}, "at_the_top": {"bonds_to_the_slab_Å": {"Nb1–Si(l)": [2.68], "Si7–Si(l)": [2.39, 2.41, 2.6]}, "own_bonds_Å": {"Nb1–Br2": 2.48, "Nb1–Br3": 2.61, "Nb1–Br4": 2.46, "Nb1–Br5": 2.5, "Nb1–Br6": 2.62, "Br6–Si7": 2.84}, "bader_charge_e": -0.19, "bader_charges_e": {"Nb1": 1.82, "Br2": -0.45, "Br3": -0.48, "Br4": -0.41, "Br5": -0.48, "Br6": -0.48, "Si7": 0.29}, "work_function_eV": {"the_layer_alone": 4.68, "with_it": 5.27}, "wavenumbers_cm-1": "15i 11 16 22 33 46 56 68 79 91 98 110 120 136 167 184 233 238 253 281 285", "structure_Å": "Nb1 0.00 0.00 5.07; Br2 -0.82 -2.33 4.82; Br3 -2.43 0.97 5.07; Br4 0.04 0.25 7.52; Br5 2.21 -0.76 4.18; Br6 0.99 2.41 4.82; Si7 0.00 4.25 2.89; Si(l) -0.87 0.48 2.58; Si(l) -0.01 6.57 1.72; Si(l) -1.38 2.68 1.72; Si(l) 1.83 3.33 1.63"}}, "notes": ["The equation's Si* is a further atom on the whole layer, which is often bound more weakly than the layer's own, and its coverage isn't the layer's. Handing the same piece to the layer's own atoms is another step, the plain splitting."], "doubts": ["Some of these results are doubtful; see the notes after them."], "notes_on_the_results": {"doubts": ["NbBr5* moves an atom of the slab or the layer by 1.36 Å, so it doesn't simply lie on the face as that was cut.", "In rev-vdW-DF2 1 of 5 starts of NbBr5* on the clean face didn't stay as they were. The lowest of those became NbBr3* + 2 Br*, 0.40 eV below the given state, which may be short-lived.", "On PET-MAD 44 of 112 starts of NbBr5* on the clean face broke up, so it may split as it lands. Its state is only the lowest that stayed whole.", "Si* moves distant atoms of the slab or the layer by up to 0.57 Å, so its energy may include a change of the face itself.", "The top moves an atom of the slab or the layer by 0.88 Å, so it doesn't simply lie on the face as that was cut."]}, "run_times": ["a search for a fragment's layers with the learned potential PET-MAD (120 atoms): 4,608 s on 16 vCPUs (AMD EPYC).", "anneals by molecular dynamics, and relaxations with a learned potential, and not DFT (108 atoms): 109 s on one shared H100.", "relaxations with a learned potential, and not DFT (108 atoms): 1 s on one shared H100.", "rev-vdW-DF2 relaxation of a slab in our DFT code, 5 runs (108 atoms): 69 to 233 s each on 16 vCPUs (AMD EPYC, Intel Xeon).", "rev-vdW-DF2 single point on a slab in our DFT code, with a search for lower electronic states, 4 runs (108 to 115 atoms): 25 to 275 s each on 16 vCPUs (AMD EPYC).", "a search for a fragment's poses with the learned potential PET-MAD (114 atoms): 1,226 s on 16 vCPUs (AMD EPYC).", "a search for a step's saddles with the learned potential PET-MAD (115 atoms): 3,428 s on 16 vCPUs (AMD EPYC).", "rev-vdW-DF2 search for a saddle and its ends in our DFT code, with the learned potential PET-MAD choosing the steps (115 atoms): 3,529 s on 16 vCPUs (AMD EPYC).", "r²SCAN+rVV10 single point on a slab in our DFT code, with a search for lower electronic states, 2 runs (108 to 115 atoms): 132 to 526 s each on 16 vCPUs (AMD EPYC, Intel Xeon).", "optB88-vdW single point on a slab in our DFT code, with a search for lower electronic states, 2 runs (108 to 115 atoms): 49 to 140 s each on 16 vCPUs (AMD EPYC, Intel Xeon).", "RPBE single point on a slab in our DFT code, with a search for lower electronic states, 2 runs (108 to 115 atoms): 39 to 109 s each on 16 vCPUs (AMD EPYC, Intel Xeon).", "rev-vdW-DF2 force constants of an adsorbate by finite differences in our DFT code, 2 runs (115 atoms): 819 to 1,100 s each on 16 vCPUs (Intel Xeon)."]}